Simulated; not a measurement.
{"formula": "Ta4Ir5In", "space_group": "Pmmm", "property": "electric field gradients and quadrupole couplings", "method": {"name": "r²SCAN", "program": "dft", "known_error": "These runs use's own PAW data, which differ from the ground state's."}, "notes": ["The gradients are for atoms at rest. Vzz is the tensor's principal value of largest size. A coupling is the size of eQVzz/h, for the isotope's tabulated quadrupole moment Q (Stone, IAEA, INDC(NDS)-0833, 2021). A site's number counts its element's sites in the structure's order.", "Spin–orbit coupling is left out, which can move the gradients at and beside Ta, Ir and In. In our tests it moved some heavy elements' by next to nothing, and Bi's in Bi₂Se₃ by over half."], "caution": "Some of these results are doubtful; see the notes after them.", "structure": {"cell": {"a": 2.89, "b": 3.795, "c": 14.642}, "sites": [["Ta", "2q", 0, 0, 0.0966], ["Ta", "2q", 0, 0, 0.2959], ["Ir", "1f", 0.5, 0.5, 0], ["Ir", "2t", 0.5, 0.5, 0.1963], ["Ir", "2t", 0.5, 0.5, 0.3929], ["In", "1c", 0, 0, 0.5]], "relaxed_in": "r²SCAN", "starting_structure": "a calculated one from the Alexandria database"}, "values": {"sites": {"Ta1": {"Vzz_1e21_V_per_m2": 4.73, "asymmetry": 0.86, "isotope": "181Ta", "quadrupole_coupling_size_MHz": 362, "highest_NQR_line_MHz": 71.5}, "Ta2": {"Vzz_1e21_V_per_m2": 3.37, "asymmetry": 0.5, "isotope": "181Ta", "quadrupole_coupling_size_MHz": 258, "highest_NQR_line_MHz": 53.9}, "Ir1": {"Vzz_1e21_V_per_m2": -6.29, "asymmetry": 0.05, "Vzz_axis": "along b", "isotope": "191Ir", "quadrupole_coupling_size_MHz": 124, "highest_NQR_line_MHz": 62.1}, "Ir2": {"Vzz_1e21_V_per_m2": -1.1, "asymmetry": 0.43, "Vzz_axis": "along b", "isotope": "191Ir", "quadrupole_coupling_size_MHz": 21.6, "highest_NQR_line_MHz": 11.1}, "Ir3": {"Vzz_1e21_V_per_m2": 15.7, "asymmetry": 0.99, "isotope": "191Ir", "quadrupole_coupling_size_MHz": 309, "highest_NQR_line_MHz": 178}, "In": {"Vzz_1e21_V_per_m2": 5.89, "asymmetry": 0.71, "isotope": "115In", "quadrupole_coupling_size_MHz": 110, "highest_NQR_line_MHz": 17.6}}}, "ground_state": {"method": "r²SCAN", "program": "dft", "energy_above_hull_meV_per_atom": 61, "magnetic_order": "none"}, "notes_on_the_results": {"notes": ["By Löwdin's projections in the DFT code, Ir1's d orbitals hold 7.90 electrons, and dxy + dx²−y² − (dxz + dyz)/2 − dz² is 0.00, with z along the axis of Vzz; Ir2's d orbitals hold 7.92 electrons, and dxy + dx²−y² − (dxz + dyz)/2 − dz² is −0.02, with z along the axis of Vzz; Ir3's d orbitals hold 8.05 electrons, and dxy + dx²−y² − (dxz + dyz)/2 − dz² is −0.02, with z along the axis of Vzz. These counts move charge from anions to cations, so they compare only between sites with like neighbours, and to about 0.03 electron. A positive imbalance makes Vzz more positive, but uneven p orbitals, which aren't counted, often outweigh it.", "The gradient at Ir1, Ir2 and Ir3 is less sure than the known error says.", "At Ta1, Ta2 and In, a coarser mesh of k-points may change the gradient by up to a quarter, or by 0.04 × 10²¹ V/m² where it is small.", "Where the asymmetry is near 1, Vzz's sign and axis say little."]}, "run_times": {"this_property": ["r²SCAN single point with electric field gradients (10 atoms, 2,400 k-points): 2.6 min on 4 vCPUs (Intel Xeon).", "r²SCAN single point with electric field gradients on a coarser k-mesh as a check (10 atoms, 1,152 k-points): 3.1 min on 4 vCPUs (Intel Xeon).", "r²SCAN single point (10 atoms, 588 k-points): 1.7 min on 4 vCPUs (Intel Xeon).", "Together these used 29 vCPU-minutes."]}}